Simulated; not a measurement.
{"formula": "Sr2Co2O5", "space_group": "Cc", "property": "surface energy and band edges", "of": {"face": "(1 0 0)", "terminations": ["CoO, with O at 1.73 Å beneath it as cut", "O, with Sr at 0.52 Å beneath it as cut"]}, "method": {"name": "r²SCAN on a slab, with HSE06 for the band edges that are marked so", "program": "dft"}, "notes": ["The cut breaks 6.6 Co–O (1.79 Å) and 6.6 Sr–O (2.45 Å) bonds per nm², for the two new faces together.", "The slab's two sides differ, so its energy and stress are their means, and any pair of numbers is in the order of the terminations.", "The slab is bare and stoichiometric. A learned potential (PET-OMat) chose its cut and starting positions, from which r²SCAN relaxed it, with its middle held.", "The remaining notes are on the crystal's structure and ground state.", "A real form can lie above another if it is made at high pressure or temperature. DFT can also misrank two forms, as r²SCAN puts rutile above anatase, and hcp Co above bcc.", "r²SCAN can choose the wrong magnetic order, or give one to a crystal that really has none."], "caution": "Some of these results are doubtful; see the notes after them.", "structure": {"cell": {"a": 16.632, "b": 5.581, "c": 5.452, "beta": 108.83}, "sites": [["Sr", "4a", 0, 0.2387, 0], ["Sr", "4a", 0.2233, 0.259, 0.2214], ["Co", "4a", 0.1176, 0.2525, 0.6209], ["Co", "4a", 0.3606, 0.1919, 0.8297], ["O", "4a", 0.1053, 0.482, 0.369], ["O", "4a", 0.1184, 0.0133, 0.8527], ["O", "4a", 0.2507, 0.2918, 0.7627], ["O", "4a", 0.3604, 0.111, 0.491], ["O", "4a", 0.4668, 0.298, 0.9841]], "relaxed_in": "r²SCAN", "starting_structure": "a measured one from the Crystallography Open Database", "slab": {"atoms": 54, "thickness_A": 23.6, "surface_cell": {"a": 5.45, "b": 5.58, "gamma": 90.0}}}, "values": {"mean_surface_energy_J_per_m2": null, "ionisation_energy_eV": null, "electron_affinity_eV": null}, "ground_state": {"method": "r²SCAN", "program": "dft", "energy_above_hull_meV_per_atom": 33, "magnetic_order": "antiferromagnetic"}, "notes_on_the_results": {"notes": ["The slab, or the cell that it's set against, may not have kept the crystal's state of spins and orbitals, since the slab has under a quarter of that cell's gap. So its figures are unreliable, and none is given as a value.", "In r²SCAN+U (U = 2.3 eV on Co) the crystal is a metal. Here it's relaxed and cut without the U, which our slabs keep only for closed shells, or for magnets with a clear gap. The slab's d or f electrons may still have settled in other orbitals than the crystal's, which isn't checked directly.", "The remaining notes are on the crystal's structure and ground state.", "The crystal's relaxation began in space group Ima2 with 18 atoms in the primitive cell, and didn't keep that symmetry.", "Another structure of this formula, one from the Materials Project in space group Cc too but with its atoms arranged differently, lies 7 meV per atom below the crystal.", "Without a U, the gap in r²SCAN of a compound with moments on an open d shell can be several times too narrow."], "on_the_method": {"known_error": "None applies, since it gives no value."}}, "run_times": {"this_property": ["The learned potential PET-OMat, first guess at the structure, which DFT may not use (18 atoms): 9 s on 4 vCPUs (Intel Xeon).", "The learned potential PET-OMat, screening and relaxations of candidate slabs, 3 runs (at most 96 atoms): from 2.0 min (1 face) to 6.0 min (14 faces) on 16 vCPUs (AMD EPYC), summing to 11 min.", "r²SCAN relaxation in a fixed cell, 10 runs (spin-polarised, cell with vacuum): from 2.4 min (36 atoms, 20 k-points, 7 steps) to 20 min (54 atoms, 49 k-points, 14 steps) on 16 vCPUs (AMD EPYC), summing to 69 min.", "r²SCAN single point, 24 runs (spin-polarised): from 41 s (18 atoms, 156 k-points) to 17 min (54 atoms, 70 k-points, cell with vacuum) on 16 vCPUs, summing to 2.3 h.", "r²SCAN single point (108 atoms, 35 k-points, spin-polarised, cell with vacuum): 22 min on 32 vCPUs (AMD EPYC).", "r²SCAN single point with band energies, 3 runs (spin-polarised): from 24 s (18 atoms, 72 k-points, bands at 1 k-point) to 12 min (108 atoms, 12 k-points, bands at 17 k-points, cell with vacuum) on 16 vCPUs (AMD EPYC), summing to 23 min.", "r²SCAN single point with band energies (18 atoms, 32 k-points, bands at 1 k-point, spin-polarised): 39 s on 4 vCPUs (AMD EPYC).", "HSE06 single point with band energies (18 atoms, 32 k-points, bands at 4 k-points, spin-polarised): 2.5 min on 16 vCPUs (AMD EPYC).", "HSE06 single point, with its SCF unconverged, 3 runs (72 atoms, spin-polarised, cell with vacuum): from 15 min to 28 min (both of those: 4 k-points) on 32 vCPUs (AMD EPYC), summing to 60 min.", "HSE06 single point, with its SCF unconverged, 2 runs (36 atoms, spin-polarised, cell with vacuum): 5.3 min (12 k-points) and 6.3 min (16 k-points) on 16 vCPUs (AMD EPYC).", "HSE06 single point (72 atoms, 6 k-points, spin-polarised, cell with vacuum): 2.6 h on 32 vCPUs (AMD EPYC).", "HSE06 single point, 2 runs (36 atoms, spin-polarised, cell with vacuum): 4.3 h (16 k-points) and 4.5 h (12 k-points) on 16 vCPUs (AMD EPYC).", "Together these used 334 vCPU-hours.", "These runs were for 4 cuts of its faces together."]}}